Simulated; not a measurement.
{"formula": "CuZn(SO4)2", "space_group": "C2/m", "property": "band gap and magnetic moments under pressure", "method": {"name": "r²SCAN, from cells of slightly less and more volume with the shape and atoms relaxed, at 0 K", "program": "dft", "known_error": "In our tests of r²SCAN on nine mostly stiff crystals without moments, the gap's dE/d ln V was on average 1.0 eV from the measured one and its dE/dP 7 meV per GPa, though a soft crystal's error per GPa can be many times that, and those tests say nothing of a magnet's slopes."}, "notes": ["The remaining notes are on the crystal's structure and ground state.", "r²SCAN can choose the wrong magnetic order, or give one to a crystal that really has none."], "caution": "Some of these results are doubtful; see the notes after them.", "structure": {"cell": {"a": 7.797, "b": 5.252, "c": 6.52, "beta": 92.27}, "sites": [["Cu", "2a", 0, 0, 0], ["Zn", "2c", 0, 0, 0.5], ["S", "4i", 0.3474, 0, 0.2535], ["O", "4i", 0.2404, 0, 0.062], ["O", "4i", 0.248, 0, 0.4385], ["O", "8j", 0.0409, 0.2689, 0.7461]], "relaxed_in": "r²SCAN", "starting_structure": "a calculated one, made by putting other elements into a structure from the Materials Project or the Crystallography Open Database and relaxing it with the learned potential PET-OMat"}, "values": {"gap_slope_with_pressure_meV_per_GPa": null, "gap_slope_with_log_volume_eV": null, "least_direct_gap_slope_with_log_volume_eV": null, "log_moment_slope_with_log_volume": null, "hydrostatic_bulk_modulus_GPa": null}, "ground_state": {"method": "r²SCAN", "program": "dft", "energy_above_hull_meV_per_atom": 17, "band_gap_eV": 0.95, "magnetic_order": "antiferromagnetic"}, "notes_on_the_results": {"notes": ["Under pressure the cell has a strain that costs next to nothing, so no slope is given.", "Its elastic constants didn't settle whether the structure is mechanically stable, and these results are for it with its symmetry kept.", "The remaining notes are on the crystal's structure and ground state.", "The crystal lies 17 meV per atom above another structure of this formula, one built by analogy with a form of CuMgS₂O₈, in space group P2_1/c.", "Without a U, the gap in r²SCAN of a compound with moments on an open d shell can be several times too narrow."]}, "run_times": {"this_property": ["r²SCAN relaxation in a fixed cell, 7 runs (24 atoms, 144 k-points, spin-polarised): from 61 s (4 steps) to 97 s (5 steps) on 16 vCPUs (AMD EPYC), summing to 9.6 min."]}}